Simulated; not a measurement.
{"formula": "Y10RhAl3", "space_group": "P6_3/mmc", "property": "surface energy and work function", "of": {"face": "(1 0 -1 1)", "termination": "half a plane of Y, with Y at 0.16 Å and 2 Al at 0.86 Å beneath it as cut"}, "method": {"name": "r²SCAN on a slab", "program": "dft", "known_error": "In our r²SCAN tests, work functions were 0.2 eV too low on average and up to 0.7 (37 faces of 16 crystals), and five elements' mean surface energies within 21% of measurement; compounds' are untested."}, "notes": ["The surface stress is rough: in our test on one face of a metal, it went from 0.8 to 1.9 N/m with the mesh and the thickness.", "The cut leaves half of one plane on each side, and a face that ends in a whole plane can have very different values.", "The cut breaks 22.0 Y–Y (3.51 to 3.65 Å), 12.2 Y–Al (3.05 to 3.51 Å) and 1.6 Y–Rh (2.79 Å) bonds per nm², for the two new faces together.", "The slab is bare and stoichiometric. A learned potential (PET-OMat) chose its cut and starting positions, from which r²SCAN relaxed it, with its middle held. A reconstruction may have been missed, and no other thickness was tried."], "structure": {"cell": {"a": 9.647, "c": 9.589}, "sites": [["Y", "2a", 0, 0, 0], ["Y", "6h", 0.542, 0.084, 0.25], ["Y", "12k", 0.2072, 0.4144, 0.0599], ["Rh", "2c", "1/3", "2/3", 0.25], ["Al", "6h", 0.8867, 0.7734, 0.25]], "relaxed_in": "r²SCAN", "starting_structure": "a calculated one from the Materials Cloud three-dimensional crystals database, as copied in the data set Massive Atomic Diversity", "slab": {"atoms": 112, "thickness_A": 12.6, "surface_cell": {"a": 13.6, "b": 19.26, "gamma": 69.5}}}, "values": {"surface_energy_J_per_m2": 1.21, "work_function_eV": 3.14, "tensile_surface_stress_averaged_over_directions_N_per_m": 1.3, "outer_atoms_move_out_from_slab_middle_A": {"Y": 0.1}}, "ground_state": {"method": "r²SCAN", "program": "dft", "energy_above_hull_meV_per_atom": 2, "magnetic_order": "none"}, "notes_on_the_results": {"notes": ["Another cut of this face gives 1.19 J/m², as the mean of its two sides.", "Another cut of this face gives 1.21 J/m², as the mean of its two sides."]}, "run_times": {"this_property": ["The learned potential PET-OMat, first guess at the structure, which DFT may not use (28 atoms): 8 s on 4 vCPUs (Intel Xeon).", "The learned potential PET-OMat, screening and relaxations of candidate slabs, 3 runs (at most 112 atoms): from 62 s (1 face) to 3.7 min (13 faces) on 16 vCPUs, summing to 8.0 min.", "r²SCAN relaxation in a fixed cell, 7 runs (cell with vacuum): from 45 s (56 atoms, 16 k-points, 6 steps) to 6.7 min (112 atoms, 12 k-points, 6 steps) on 16 vCPUs, summing to 24 min.", "r²SCAN single point, 13 runs: from 14 s (28 atoms, 252 k-points) to 7.5 min (112 atoms, 12 k-points, cell with vacuum) on 16 vCPUs, summing to 38 min.", "Together these used 19 vCPU-hours.", "These runs were for 7 cuts of its faces together."]}}